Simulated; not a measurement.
{"formula": "LaPbH", "space_group": "Cmcm", "property": "relaxed structure and formation energy", "method": {"name": "r²SCAN", "program": "our DFT code", "known_error": "On compounds other than oxides and halides in our tests, it missed measured formation enthalpies by 0.06 eV per atom and volumes by 1.6% on average. Its competing phases and elements may have used any of our builds. Put on one zero, their energies agreed within 0.13 meV per atom in nine of ten, but about one magnetic run in fifty ended in another state."}, "notes": ["A learned potential took the relaxation's first steps, and DFT finished it. No distortion of lower symmetry was looked for, except any that an order of spins or orbitals brings, so the crystal may be unstable against one.", "The values with spin–orbit coupling rest on a further run, with no atom moved. All the others leave it out. In our tests on six compounds, our DFT code and VASP differed by 0.01 eV per atom on average in the coupling's effect on the formation energy.", "The hull is built from a list of measured and predicted phases of these elements, in the same method. Most of those were relaxed by a learned potential and then loosely by DFT, which in a few left the potential's cell as it was.", "Without spin–orbit coupling, which lowers free atoms of Tl, Pb, Bi and Po, the cohesive energy is too high.", "The states at the Fermi level are averaged over about 0.1 eV.", "The formation energy leaves out zero-point energy, which matters with so much hydrogen.", "The formation energy is relative to double hcp La, fcc Pb and H₂ molecules.", "Our list of phases has no other structure of this formula, so none was compared."], "values": {"formation_energy_eV_per_atom": -0.734, "energy_above_hull_meV_per_atom": 0, "cohesive_energy_eV_per_atom": 3.76, "band_gap_eV": 0.0, "states_at_fermi_level_per_eV_per_atom": 0.26, "unenhanced_sommerfeld_coefficient_mJ_per_K2_per_mol_of_atoms": 0.6, "density_g_per_cm3": 8.67, "volume_Å3_per_atom": 22.16, "magnetic_order": "none", "formation_energy_with_spin_orbit_eV_per_atom": -0.758, "band_gap_with_spin_orbit_eV": 0.0, "states_at_fermi_level_with_spin_orbit_per_eV_per_atom": 0.26, "dimensions_of_bonding": 3, "is_polar": false, "nearest_neighbours_Å": {"La–H": 2.52, "Pb–Pb": 2.98}, "neighbours": {"La": "4 H (2 at 2.52 and 2 at 2.62 Å), 7 Pb (4 at 3.38, 1 at 3.47 and 2 at 3.74 Å) and 4 La at 4.01 Å", "Pb": "2 Pb at 2.98 Å (100° apart) and 7 La (4 at 3.38, 1 at 3.47 and 2 at 3.74 Å)", "H": "4 La (2 at 2.52 and 2 at 2.62 Å) [HLa₄ tetrahedron, angles 103 to 128°]"}, "lowest_mixture_of_other_formulas": [{"formula": "La2PbH2", "space_group": "I4/mmm", "share_of_atoms": 0.441, "formation_energy_eV_per_atom": -0.806, "structure_is_from": "OQMD"}, {"formula": "La2Pb5", "space_group": "Cmmm", "share_of_atoms": 0.343, "formation_energy_eV_per_atom": -0.608, "structure_is_by_analogy": true}, {"formula": "La3H8", "space_group": "Immm", "share_of_atoms": 0.216, "formation_energy_eV_per_atom": -0.704, "structure_is_by_analogy": true}], "energy_above_that_mixture_meV_per_atom": -18}, "structure": {"cell": {"a": 4.527, "b": 12.913, "c": 4.548}, "sites": [["La", "4c", 0, 0.1566, 0.25], ["Pb", "4c", 0, 0.4257, 0.25], ["H", "4c", 0, 0.7426, 0.25]], "relaxed_in": "r²SCAN", "before_relaxation": {"source": "a guess, made by putting other elements into another crystal's structure, and relaxing or resizing it with learned potentials", "space_group": "Cmcm", "cell": {"a": 4.529, "b": 13.05, "c": 4.558}, "sites": [["La", "4c", 0, 0.1571, 0.25], ["Pb", "4c", 0, 0.4259, 0.25], ["H", "4c", 0, 0.7444, 0.25]]}}, "notes_on_the_results": {"notes": ["Through its 4 H, La shares edges with 4 La, and corners with 4 La (La–H–La 120 to 128°). That count leaves out Pb.", "The relaxed crystal is itself among the listed phases, one built by analogy with a form of LaSiH.", "No lower state came from starting with parallel spins.", "Its electrons could fill whole bands, but these overlap the next by at least 0.94 eV."]}, "run_times": {"relaxation_and_ground_state": ["The learned potential PET-MAD, first guess at the structure, which DFT may not use (6 atoms): 11 s on 4 vCPUs (Intel Xeon).", "Our DFT code, r²SCAN single point, 5 runs (6 atoms): from 9 s (240 k-points, light settings) to 20 s (672 k-points) on 4 vCPUs (Intel Xeon), summing to 72 s.", "Our DFT code, r²SCAN relaxation (6 atoms, 270 k-points, 6 steps): 12 s on 4 vCPUs (Intel Xeon).", "Our DFT code, r²SCAN single point with band energies (6 atoms, 324 k-points, bands at 286 k-points): 7 s on 16 vCPUs (Intel Xeon).", "Our DFT code, r²SCAN single point with density of states (6 atoms, 189 k-points, 1,512-point k-mesh for the density of states): 18 s on 4 vCPUs (Intel Xeon).", "Our DFT code, r²SCAN+SOC single point with density of states (6 atoms, 189 k-points, 1,512-point k-mesh for the density of states): 20 s on 16 vCPUs (Intel Xeon).", "Together these used 15 vCPU-minutes."]}}